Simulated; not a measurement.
{"formula": "MgTiNb", "space_group": "Cmme", "property": "electric field gradients and quadrupole couplings", "method": {"name": "r²SCAN", "program": "dft", "known_error": "In our tests on 74 crystals, none a known magnet or with a U, 83 quadrupole couplings lay typically 10% from the measured ones, but small ones can be far off, and in four salts with nearly degenerate d orbitals Fe's Mössbauer splittings were mostly 1.6 to 3 times too large."}, "notes": ["The gradients are for atoms at rest. Vzz is the tensor's principal value of largest size. A coupling is the size of eQVzz/h, for the isotope's tabulated quadrupole moment Q (Stone, IAEA, INDC(NDS)-0833, 2021).", "The gradients are those of the magnetic state, whose order, uneven filling of the orbitals or slight distortion can give a site a gradient or an asymmetry that the structure's symmetry forbids. Where it makes a site's atoms differ, the largest is given. An NQR line leaves out the hyperfine field of that order, which would split it.", "The remaining notes are on the crystal's structure and ground state.", "r²SCAN can give a metal moments that are too large, or that the real one lacks, and can choose the wrong order."], "caution": "Some of these results are doubtful; see the notes after them.", "values": {"sites": {"Mg": {"Vzz_1e21_V_per_m2": -0.6, "asymmetry": 0.7, "isotope": "25Mg", "quadrupole_coupling_size_MHz": 2.89, "highest_NQR_line_MHz": 0.803}, "Ti": {"Vzz_1e21_V_per_m2": -1.71, "asymmetry": 0.9, "isotope": "49Ti", "quadrupole_coupling_size_MHz": 10.2, "highest_NQR_line_MHz": 2.0}, "Nb": {"Vzz_1e21_V_per_m2": -2.31, "asymmetry": 0.87, "Vzz_axis": "along b", "isotope": "93Nb", "quadrupole_coupling_size_MHz": 17.9, "highest_NQR_line_MHz": 2.79}}}, "structure": {"cell": {"a": 3.36, "b": 4.718, "c": 14.344}, "sites": [["Mg", "4g", 0, 0.25, 0.0919], ["Ti", "4g", 0, 0.25, 0.734], ["Nb", "4g", 0, 0.25, 0.4199]], "relaxed_in": "r²SCAN", "starting_structure": "a calculated one from the Alexandria database"}, "ground_state": {"method": "r²SCAN", "program": "dft", "energy_above_hull_meV_per_atom": 46, "magnetic_order": "antiferromagnetic"}, "notes_on_the_results": {"notes": ["By Löwdin's projections, Nb's d orbitals hold 4.44 electrons, and dxy + dx²−y² − (dxz + dyz)/2 − dz² is +0.07, with z along the axis of Vzz. These counts move charge from anions to cations, so they compare only between sites with like neighbours, and to about 0.03 electron. A positive imbalance makes Vzz more positive, but uneven p orbitals, which aren't counted, often outweigh it.", "At Mg and Ti, a coarser mesh of k-points may change the gradient by up to a quarter, or by 0.04 × 10²¹ V/m² where it is small.", "Where the asymmetry is near 1, Vzz's sign and axis say little.", "The remaining notes are on the crystal's structure and ground state.", "In its magnetic order, a distortion shifts atoms by up to 0.02 Å, which is averaged out in the structure that is given."]}, "run_times": {"this_property": ["r²SCAN single point with electric field gradients, 2 runs (24 atoms, spin-polarised): 61 s (216 k-points) and 76 s (420 k-points) on 16 vCPUs (AMD EPYC).", "r²SCAN single point (24 atoms, 240 k-points, spin-polarised): 98 s on 16 vCPUs (AMD EPYC).", "Together these used 63 vCPU-minutes."]}}